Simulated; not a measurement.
{"formula": "CaMg2Cu", "space_group": "P4/nmm", "property": "optical response and colour of a metal", "method": {"name": "r²SCAN", "program": "dft", "known_error": "In our tests on 21 metals, its reflectance near 633 nm missed the measured one by 4 percentage points in the median, but by 19 to 28 in copper, TiN and AuAl₂, and in an earlier test by 38 in VN."}, "notes": ["The spectrum is that of independent particles, without local fields or spin–orbit coupling. The free electrons' damping isn't calculated, but taken as 0.1 eV. The transitions between bands are smeared by 0.1 eV, and their lifetimes, which would smooth peaks and dips, are left out.", "A reflectance is a flat surface's at normal incidence, and the colour is that of its mirror reflection in daylight. They and ε are means over polarisations. The film is free-standing and has that mean ε, and the sunlight is AM1.5G. The sphere is far smaller than the wavelength, and a value for a range is a mean over photon energy.", "r²SCAN puts the filled d bands of Cu too high, so any transitions from them begin too low, in a true metal by some tenths of an eV.", "The lowest plasmon is taken as the first energy at which ε₁ rises through zero with an ε₂ under 2, or under 5 if that zero is sharp. The strongest peak of energy loss can lie far higher. Over 8 eV ε₁ often grazes zero, so the plasmon can be many eV wide, and another zero could have counted. Its energy hasn't been tested against measurement."], "caution": "The crystal's structure or ground state is in some doubt; see the notes after the results.", "structure": {"origin_choice": 2, "cell": {"a": 4.14, "c": 10.874}, "sites": [["Ca", "2c", 0.25, 0.25, 0.2538], ["Mg", "2a", 0.75, 0.25, 0], ["Mg", "2c", 0.25, 0.25, 0.5759], ["Cu", "2c", 0.25, 0.25, 0.833]], "relaxed_in": "r²SCAN", "starting_structure": "a calculated one from the Alexandria database"}, "values": {"unscreened_plasma_energy_of_free_electrons_eV": 5.64, "polarisation_of_plasmon_and_onset": "none, as they are those of the mean ε", "lowest_plasmon_eV": 10.41, "interband_onset_eV": null, "reflectance_percent": {"450 nm": 77, "550 nm": 83, "633 nm": 81, "650 nm": 81}, "permittivity_at_633_nm": {"ε1": -18, "ε2": 9.9}, "interband_ε2": {"0.5 eV": 100, "0.75 eV": 47, "1 eV": 31, "1.25 eV": 25, "1.5 eV": 15, "2 eV": 9.0, "3 eV": 3.5, "5 eV": 2.4}, "plasmonic_quality_−ε1/ε2_at_633_nm": 1.8, "colour_CIELAB": {"L*": 92, "a*": -2, "b*": 3, "C*": 4}, "sunlight_absorbed_by_an_opaque_piece_percent": 19, "daylight_through_a_10_nm_film_percent": 38, "width_of_hyperbolic_range_eV": 0.0, "absorption_of_a_small_sphere_in_water_um2_per_um3": {"400 to 700 nm": 24, "700 to 1350 nm": 2.7}, "mean_interband_ε2_from_800_to_2500_nm": 38}, "ground_state": {"method": "r²SCAN", "program": "dft", "energy_above_hull_meV_per_atom": 72, "magnetic_order": "none"}, "notes_on_the_results": {"notes": ["The free electrons' plasma energy is 5.64 eV (5.7 across c and 5.6 along c). With the transitions between bands, the lowest plasmon lies at 10.41 eV, where the mean ε₁ rises through zero and ε₂, with the free electrons' part, is 0.37.", "The mean ε₂ of the transitions between bands is already over 1 at 0.3 eV, the lowest energy that is looked at, so no onset is given. A clear window, in which it stays under 1 just above the plasmon, is looked for only where the plasmon lies under 5 eV.", "Between 0.5 and 5 eV, a small sphere of it in water absorbs with its most prominent peak at 3.96 eV, where its cross-section for each volume is 186 μm² per μm³ and ε is −3.5 + 2.2i for the polarisation that absorbs most. The sphere's plasmon needs ε₁ near −3.5 and a small ε₂.", "The remaining notes are on the crystal's structure and ground state.", "Another structure of this formula, one from OQMD in space group Cmcm, lies 59 meV per atom below the crystal."]}, "run_times": {"this_property": ["r²SCAN single point with independent-particle optics (8 atoms, 324 k-points, 162-point k-mesh for the optics, 115 bands, k·p interpolation between the k-points): 93 s on 4 vCPUs (Intel Xeon)."]}}